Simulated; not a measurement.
{"formula": "CaAu2Ga4", "space_group": "Pnma", "property": "relaxed structure and formation energy", "method": {"name": "r²SCAN", "program": "our DFT code", "known_error": "On alloys and other crystals with few anions or none in our tests, it missed measured formation enthalpies by 0.05 eV per atom and volumes by 1.5% on average. Its competing phases and elements may have used any of our builds. Put on one zero, their energies agreed within 0.13 meV per atom in nine of ten, but about one magnetic run in fifty ended in another state."}, "notes": ["A learned potential took the relaxation's first steps, and DFT finished it. No distortion of lower symmetry was looked for, except any that an order of spins or orbitals brings, so the crystal may be unstable against one.", "The values with spin–orbit coupling rest on a further run, with no atom moved. All the others leave it out. In our tests on six compounds, our DFT code and VASP differed by 0.01 eV per atom on average in the coupling's effect on the formation energy.", "The hull is built from a list of measured and predicted phases of these elements, in the same method. Most of those were relaxed by a learned potential and then loosely by DFT, which in a few left the potential's cell as it was.", "In our tests the cohesive energies of 22 transition metals missed by 0.4 eV per atom on average, and a compound carries its elements' errors in proportion.", "The states at the Fermi level are averaged over about 0.1 eV.", "A label such as Au1 counts that element's sites, in the structure's order.", "The formation energy is relative to fcc Ca, fcc Au and α-Ga.", "Our list of phases has no other structure of this formula, so none was compared."], "values": {"formation_energy_eV_per_atom": -0.464, "energy_above_hull_meV_per_atom": 12, "cohesive_energy_eV_per_atom": 3.36, "band_gap_eV": 0.0, "states_at_fermi_level_per_eV_per_atom": 0.3, "unenhanced_sommerfeld_coefficient_mJ_per_K2_per_mol_of_atoms": 0.7, "density_g_per_cm3": 9.03, "volume_Å3_per_atom": 18.72, "magnetic_order": "none", "formation_energy_with_spin_orbit_eV_per_atom": -0.485, "band_gap_with_spin_orbit_eV": 0.0, "states_at_fermi_level_with_spin_orbit_per_eV_per_atom": 0.29, "dimensions_of_bonding": 3, "is_polar": false, "nearest_neighbours_Å": {"Au–Ga": 2.62, "Ca–Ga": 3.06}, "neighbours": {"Ca": "10 Ga at 3.06 to 3.34 Å and 4 Au (2 at 3.24 and 2 at 3.28 Å)", "Au1 and Au2": "7 Ga at 2.62 to 2.73 Å and 2 Ca at 3.24 to 3.28 Å", "Ga1": "4 Au (1 at 2.62, 1 at 2.66 and 2 at 2.70 Å), 5 Ga (1 at 2.85, 2 at 3.05 and 2 at 3.18 Å) and 1 Ca at 3.34 Å", "Ga2": "3 Au (2 at 2.64 and 1 at 2.73 Å), 4 Ga (1 at 2.65, 1 at 2.83 and 2 at 3.17 Å) and 3 Ca (2 at 3.08 and 1 at 3.25 Å)", "Ga3": "4 Au (2 at 2.65, 1 at 2.66 and 1 at 2.71 Å), 5 Ga (1 at 2.83, 2 at 3.17 and 2 at 3.18 Å) and 3 Ca (2 at 3.15 and 1 at 3.21 Å)", "Ga4": "3 Au (2 at 2.63 and 1 at 2.68 Å), 2 Ga at 2.65 and 2.85 Å and 3 Ca (2 at 3.06 and 1 at 3.20 Å) [2 more Ga at 3.19 Å]"}, "lowest_mixture_of_other_formulas": [{"formula": "Ca2Au3Ga5", "space_group": "Ibam", "share_of_atoms": 0.476, "formation_energy_eV_per_atom": -0.584, "structure_is_from": "Alexandria"}, {"formula": "AuGa2", "space_group": "Fm-3m", "share_of_atoms": 0.286, "formation_energy_eV_per_atom": -0.225, "structure_is_from": "the Materials Project"}, {"formula": "CaAuGa3", "space_group": "Cmcm", "share_of_atoms": 0.238, "formation_energy_eV_per_atom": -0.56, "structure_is_by_analogy": true}], "energy_above_that_mixture_meV_per_atom": 12}, "structure": {"cell": {"a": 17.031, "b": 4.378, "c": 7.03}, "sites": [["Ca", "4c", 0.1437, 0.25, 0.0316], ["Au", "4c", 0.2128, 0.25, 0.5413], ["Au", "4c", 0.4658, 0.25, 0.7448], ["Ga", "4c", 0.0604, 0.25, 0.4615], ["Ga", "4c", 0.3142, 0.25, 0.2403], ["Ga", "4c", 0.3145, 0.25, 0.8383], ["Ga", "4c", 0.4611, 0.25, 0.3642]], "relaxed_in": "r²SCAN", "before_relaxation": {"source": "a calculated one from the Alexandria database", "space_group": "Pnma", "cell": {"a": 17.413, "b": 4.487, "c": 6.984}, "sites": [["Ca", "4c", 0.1415, 0.25, 0.0206], ["Au", "4c", 0.2165, 0.25, 0.5325], ["Au", "4c", 0.4657, 0.25, 0.7395], ["Ga", "4c", 0.0643, 0.25, 0.4697], ["Ga", "4c", 0.3136, 0.25, 0.2283], ["Ga", "4c", 0.3158, 0.25, 0.8284], ["Ga", "4c", 0.4606, 0.25, 0.3478]]}}, "notes_on_the_results": {"notes": ["The relaxed crystal is itself among the listed phases, one from Alexandria.", "No moments survive from a start with parallel spins."]}, "run_times": {"relaxation_and_ground_state": ["The learned potential PET-MAD, first guess at the structure, which DFT may not use (28 atoms): 11 s on 4 vCPUs (AMD EPYC).", "Our DFT code, r²SCAN single point (28 atoms, 24 k-points, spin-polarised): 57 s on 4 vCPUs (Intel Xeon).", "Our DFT code, r²SCAN single point, 3 runs (28 atoms): from 20 s (80 k-points, light settings) to 42 s (160 k-points) on 16 vCPUs (Intel Xeon), summing to 92 s.", "Our DFT code, r²SCAN relaxation, 2 runs (28 atoms): 83 s (160 k-points, 5 steps) and 85 s (84 k-points, 8 steps) on 16 vCPUs (Intel Xeon).", "Our DFT code, r²SCAN single point with band energies (28 atoms, 100 k-points, bands at 114 k-points): 96 s on 16 vCPUs (Intel Xeon).", "Our DFT code, r²SCAN single point with density of states (28 atoms, 32 k-points, 256-point k-mesh for the density of states): 50 s on 16 vCPUs (Intel Xeon).", "Our DFT code, r²SCAN+SOC single point with density of states (28 atoms, 32 k-points, 256-point k-mesh for the density of states): 3.0 min on 16 vCPUs (Intel Xeon).", "Together these used 2.7 vCPU-hours."]}}